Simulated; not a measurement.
{"formula": "HfVSb", "space_group": "I4/mmm", "property": "optical response and colour of a metal", "method": {"name": "r²SCAN", "program": "dft", "known_error": "In our tests on 21 metals, its reflectance near 633 nm missed the measured one by 4 percentage points in the median, but by 19 to 28 in copper, TiN and AuAl₂, and in an earlier test by 38 in VN."}, "notes": ["The spectrum is that of independent particles, without local fields or spin–orbit coupling. The free electrons' damping isn't calculated, but taken as 0.1 eV. The transitions between bands are smeared by 0.1 eV, and their lifetimes, which would smooth peaks and dips, are left out.", "A reflectance is a flat surface's at normal incidence, and the colour is that of its mirror reflection in daylight. They and ε are means over polarisations. The film is free-standing and has that mean ε, and the sunlight is AM1.5G. The sphere is far smaller than the wavelength, and a value for a range is a mean over photon energy.", "These are the figures of the magnetic order that is given, and can change much with that order. The plasma energy and colour can be far off if the moments are false.", "The lowest plasmon is taken as the first energy at which ε₁ rises through zero with an ε₂ under 2, or under 5 if that zero is sharp. The strongest peak of energy loss can lie far higher. Over 8 eV ε₁ often grazes zero, so the plasmon can be many eV wide, and another zero could have counted. Its energy hasn't been tested against measurement."], "caution": "The crystal's structure or ground state is in some doubt; see the notes after the results.", "structure": {"cell": {"a": 4.031, "c": 14.268}, "sites": [["Hf", "4e", 0, 0, 0.1636], ["V", "4c", 0, 0.5, 0], ["Sb", "4e", 0, 0, 0.367]], "relaxed_in": "r²SCAN", "starting_structure": "a guess, made by putting other elements into a structure that a learned potential had relaxed, and scaling its cell"}, "values": {"unscreened_plasma_energy_of_free_electrons_eV": 3.01, "least_unscreened_plasma_energy_over_polarisations_eV": 2.52, "polarisation_of_plasmon_and_onset": "across c", "lowest_plasmon_eV": 18.43, "interband_onset_eV": null, "reflectance_percent": {"450 nm": 47, "550 nm": 49, "633 nm": 49, "650 nm": 49}, "permittivity_at_633_nm": {"ε1": 5.0, "ε2": 19}, "interband_ε2": {"0.5 eV": 42, "0.75 eV": 41, "1 eV": 30, "1.25 eV": 26, "1.5 eV": 21, "2 eV": 19, "3 eV": 11, "5 eV": 11}, "colour_CIELAB": {"L*": 76, "a*": -1, "b*": 2, "C*": 2}, "sunlight_absorbed_by_an_opaque_piece_percent": 48, "daylight_through_a_10_nm_film_percent": 24, "width_of_hyperbolic_range_eV": 0.0, "absorption_of_a_small_sphere_in_water_um2_per_um3": {"400 to 700 nm": 15, "700 to 1350 nm": 5.4}, "mean_interband_ε2_from_800_to_2500_nm": 31}, "ground_state": {"method": "r²SCAN", "program": "dft", "energy_above_hull_meV_per_atom": 12, "magnetic_order": "antiferromagnetic"}, "notes_on_the_results": {"notes": ["The free electrons' plasma energy is 3.01 eV (3.2 across c and 2.5 along c). The plasmon is given for light polarised across c, where the crystal conducts best. That polarisation's ε₁ first rises through zero at 0.56 eV, but with an ε₂ of 38 that is too damped to count as a plasmon. The lowest zero that is sharp, or has little loss, is the plasmon at 18.43 eV.", "Up to 8 eV, the mean ε₂ of the transitions between bands has a local peak of 12 at 4.1 eV. For light polarised across c, the ε₂ of the transitions between bands is already over 1 at 0.3 eV, the lowest energy that is looked at, so no onset is given. A clear window, in which it stays under 1 just above the plasmon, is looked for only where the plasmon lies under 5 eV.", "The absorption of a small sphere of it in water has no strong, clear peak between 0.5 and 5 eV, but rises to 41 μm² per μm³ by 5 eV. The sphere's plasmon needs ε₁ near −3.5 and a small ε₂.", "From 5.31 eV to 6.04 eV, ε₁ is negative for one polarisation and positive for another, and that is the widest of several such stretches. But to count as hyperbolic it has to be larger in size than ε₂ in both, and no such range is 0.05 eV wide. Within that stretch it comes nearest at 5.64 eV, where ε is 1.4 + 10i across c and −1.9 + 9.5i along c.", "The remaining notes are on the crystal's structure and ground state.", "Only some starts reach its moments, and DFT often gives such a metal moments that the real one lacks, so this one's may not be real."]}, "run_times": {"this_property": ["r²SCAN single point with independent-particle optics (6 atoms, 800 k-points, 400-point k-mesh for the optics, 111 bands, k·p interpolation between the k-points, spin-polarised): 2.9 min on 4 vCPUs (AMD EPYC)."]}}